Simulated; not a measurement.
{"formula": "OsAs2", "space_group": "Pnnm", "property": "relaxed structure and ground state", "method": {"name": "optB88-vdW", "program": "VASP 6.6.1", "in_general": "The crystal is relaxed with density functional theory in VASP, a plane-wave PAW code, using optB88-vdW, a nonlocal van der Waals functional, with spin. DFT starts from a learned potential's guess (PET-MAD or PET-OMat) where that lies near the starting structure, and from the starting structure too where the guess goes far. A few collinear magnetic orders are tried wherever a moment survives, and the relaxation keeps the starting symmetry unless such an order lowers it. All this is at 0 K, for perfectly ordered crystals, without zero-point energy, spin–orbit coupling or a Hubbard U. VASP gives the energies, forces and stresses, and our own optimiser moves the atoms and the cell, with the stress corrected for the finite cutoff."}, "structure": {"cell": {"a": 5.475, "b": 6.261, "c": 3.065}, "sites": [["Os", "2a", 0, 0, 0], ["As", "4g", 0.1713, 0.3657, 0]], "relaxed_in": "optB88-vdW", "starting_structure": "a measured one from the Crystallography Open Database", "before_relaxation": {"space_group": "Pnnm", "cell": {"a": 5.412, "b": 6.19, "c": 3.013}, "sites": [["Os", "2a", 0, 0, 0], ["As", "4g", 0.1701, 0.3671, 0]]}}, "values": {"volume_Å3_per_atom": 17.51, "density_g_per_cm3": 10.75, "formation_energy_eV_per_atom": -0.189, "band_gap_eV": 0.52, "least_direct_gap_eV": 0.87, "magnetic_order": "none"}, "measured": ["Measured at an unlisted temperature: a = 5.412 Å, b = 6.190 Å and c = 3.013 Å (Acta Chemica Scandinavica A 31, 253, 1977; COD 9009917). The relaxed volume is 4.1% larger. In the measured cell, the relaxed fractional coordinates put every atom within 0.02 Å of its measured place."], "notes_on_the_results": {"notes": ["Relaxed OsAs₂: space group Pnnm, 6 atoms in the primitive cell, 17.51 Å³ per atom, 10.75 g/cm³", "Neighbours: Os has 6 As (2 at 2.47 and 4 at 2.51 Å) and 2 Os at 3.07 Å [OsAs₆ octahedron, angles 75 to 105°]. As has 3 Os (1 at 2.47 and 2 at 2.51 Å) and 1 As at 2.52 Å.", "Formation energy: −0.189 eV per atom, from hcp Os (space group P6_3/mmc) and grey As (space group R-3m).", "Magnetism: no moments survive from a start with parallel spins.", "Band gap (optB88-vdW): 0.52 eV, indirect, from a point near k = (0, 0.37, 0.19) to a point near k = (0.5, 0.5, 0.28). The least direct gap is 0.87 eV, at a point near k = (0.01, 0.27, 0.23). Here k is in the reciprocal axes of the conventional cell."]}, "run_times": {"this_calculation": ["The learned potential PET-MAD, first guess at the structure, which DFT may not use (6 atoms): 12 s on 4 vCPUs (AMD EPYC).", "VASP, optB88-vdW single point, 3 runs (6 atoms): from 40 s (54 k-points, spin-polarised, light settings) to 53 s (256 k-points) on 16 vCPUs, summing to 2.3 min.", "The learned potential PET-OMat, finite-difference Hessian to precondition DFT's relaxation (6 atoms): 8 s on 4 vCPUs (AMD EPYC).", "VASP, optB88-vdW relaxation (6 atoms, 90 k-points, 4 steps): 96 s on 16 vCPUs (AMD EPYC).", "VASP, optB88-vdW single point with band energies (6 atoms, 200 k-points, bands at 326 k-points): 2.7 min on 16 vCPUs (Intel Xeon).", "Together these used 1.8 vCPU-hours."]}}